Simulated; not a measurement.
{"property": "segregation of a dopant, solute or vacancy to a planar fault", "host": "Au", "host_structure": "fcc", "fault": "coherent twin boundary on (1 1 1)", "guest": "Re on a site of Au", "series": ["Guests on sites of Au at the coherent twin boundary on (1 1 1) in fcc Au"], "definition": "A segregation energy is that of the cell with the guest at a site, less that with it at the reference, 7.2 Å from the fault's middle. A negative one means that the fault binds the guest.", "method": "r²SCAN, with plane waves and PAW, in a fixed periodic cell of 168 sites, in which the faults lie 17 Å apart and the guest 10.1 Å from its images. The learned potential PET-MAD, which knows no charge, relaxed 12 starts, with the guest or its neighbours pushed off each site. r²SCAN relaxed every atom, from each ideal site, keeping each start's symmetry. The plane waves faded out smoothly about a cutoff of 420 eV, with Gaussian smearing of 0.2 eV, and energies are taken to zero width. It was relaxed on 4×4×1 k-points, and its energy is on 6×6×2. The DFT code's search for lower electronic states ran on each final structure, on the coarser mesh, and included magnetic ones. PBEsol and RPBE repeated the main sites as single points on r²SCAN's structures, at 330 and 330 eV. The structures were scaled by 0.990 for PBEsol and 1.018 for RPBE, which brings the pure host to that functional's own volume. There is no spin–orbit coupling, and no vibration or temperature. Neighbours are listed out to 3.56 Å, or to 1.22 times the nearest one's distance if that is more.", "known_errors": "No segregation energy has been checked directly. The changes that they imply in an intrinsic fault's energy missed their check against four measured alloys of Cu and Ag, with 5 to 10% of solute: all fell, as measured, but the median error was 75% (8 mJ/m²), and the three of Cu fell too far. Wider or longer cells, or denser k-meshes, moved the energies of ten substitutional solutes in nonmagnetic elemental metals by 0.005 eV (5%) on average, and at most by 0.02. Larger cells weren't tried in compounds. A search with three times the starts and no symmetry changed one of 13 cases drawn at random, none of them an interstitial, by over 0.01 eV. That was Ni in TiN, by 0.06, which can leave its site in several directions. A metal's expansion is an estimate, corrected by the finer mesh's stress and a guessed stiffness, and can differ by 0.05 Å from its relaxed structure's.", "doubts": ["Some of these results are doubtful; see the notes after them."], "segregation_energy_on_the_site_nearest_the_fault's_middle_eV": {"r2SCAN": 0.097, "PBEsol": 0.095, "RPBE": 0.081}, "agreement": "The methods agree on the sign. They span 0.016, or 18% of their mean size.", "lowest_site_near_the_fault": {"height_ang": -2.39, "segregation_energy_eV": {"r2SCAN": 0.028, "PBEsol": 0.068, "RPBE": 0.031}}, "sites": [{"height_ang": 0.0, "segregation_energy_eV": {"r2SCAN": 0.097, "PBEsol": 0.095, "RPBE": 0.081}, "r2SCAN": {"without_the_guest": {"stacking": "hexagonal", "neighbours_ang": "6 Au at 2.916, 6 Au at 2.927", "bader_charge_e": 0.0}, "neighbours_ang": "6 Au at 2.873, 6 Au at 2.887", "move_off_the_site_ang": 0.0, "bader_charge_e": 0.73, "moment_muB": 2.17, "segregation_on_the_coarser_mesh_eV": 0.057}}, {"height_ang": -2.39, "segregation_energy_eV": {"r2SCAN": 0.028, "PBEsol": 0.068, "RPBE": 0.031}, "r2SCAN": {"without_the_guest": {"stacking": "cubic", "neighbours_ang": "9 Au at 2.916, 3 Au at 2.927", "bader_charge_e": 0.0}, "neighbours_ang": "3 Au at 2.869, 6 Au at 2.876, 3 Au at 2.883", "move_off_the_site_ang": 0.01, "bader_charge_e": 0.73, "moment_muB": 2.11, "segregation_on_the_coarser_mesh_eV": 0.012}}, {"height_ang": -4.78, "segregation_energy_eV": {"r2SCAN": 0.004}, "r2SCAN": {"without_the_guest": {"stacking": "cubic", "neighbours_ang": "12 Au at 2.917", "bader_charge_e": 0.0}, "neighbours_ang": "6 Au at 2.871, 6 Au at 2.877", "move_off_the_site_ang": 0.0, "bader_charge_e": 0.73, "moment_muB": 2.05, "segregation_on_the_coarser_mesh_eV": 0.003}}, {"height_ang": -7.16, "role": "the reference", "stands_at_eV": 0.0, "r2SCAN": {"without_the_guest": {"stacking": "cubic", "neighbours_ang": "12 Au at 2.917", "bader_charge_e": 0.0}, "neighbours_ang": "6 Au at 2.871, 6 Au at 2.877", "move_off_the_site_ang": 0.0, "bader_charge_e": 0.73, "moment_muB": 2.04}}], "change_in_the_fault's_energy_for_each_percent_of_those_sites_mJ_per_m2": {"about": "It's an estimate for dilute guests spread at random, with no segregation. One part sums the energies on the 3 atomic planes of Au nearest the fault, and is uncertain by about 0.3, from the reference alone. The other is from the clean fault's energies in the DFT code under biaxial strains of ±2%, as each per cent changes the lattice by −0.037%, taken as alike along all axes.", "r2SCAN": 3.0, "its_parts": {"from_the_sites": 3.3, "from_the_lattice": -0.3}}, "relaxation_volume_at_the_reference_from_the_cell's_pressure_r2SCAN_ang3": -1.9, "clean_fault_r2SCAN": {"energy_mJ_per_m2": 15.0, "expansion_along_the_normal_ang": 0.02, "volume_for_each_site_ang3": 17.57}, "perfect_crystal_r2SCAN": {"space_group": "Fm-3m (225)", "unstrained_cell_to_which_the_indices_refer": {"a_ang": 4.124, "b_ang": 4.124, "c_ang": 4.124, "alpha": 90.0, "beta": 90.0, "gamma": 90.0}, "bulk_modulus_at_fixed_shape_and_sites_GPa": 154}, "structures_r2SCAN": {"about": "The atoms are those nearest the guest, in Å from it, with z along the fault's normal.", "cell_ang": [[8.749, -5.051, 0.0], [0.0, 10.103, 0.0], [0.0, 0.0, 33.4]], "at_a_height_of_0.0_ang": ["Re 0.000 0.000 0.000", "Au 1.429 2.493 0.000", "Au 2.873 -0.009 0.000", "Au -1.444 -2.484 0.000", "Au 1.444 -2.484 0.000", "Au -2.873 -0.009 0.000", "Au -1.429 2.493 0.000", "Au 1.435 0.829 -2.363", "Au 1.435 0.829 2.363", "Au 0.000 -1.657 -2.363", "Au 0.000 -1.657 2.363", "Au -1.435 0.829 -2.363", "Au -1.435 0.829 2.363", "Au -2.945 -1.700 -2.407", "Au -2.945 -1.700 2.407", "Au 2.945 -1.700 -2.407", "Au 2.945 -1.700 2.407", "Au 0.000 3.400 -2.407", "Au 0.000 3.400 2.407", "Au 2.903 3.365 -2.387", "Au 2.903 3.365 2.387", "Au 4.365 0.831 -2.387", "Au 4.365 0.831 2.387", "Au 4.368 2.522 0.000", "Au -1.463 -4.196 -2.387", "Au -1.463 -4.196 2.387", "Au 1.463 -4.196 -2.387", "Au 0.000 -5.044 0.000", "Au 1.463 -4.196 2.387", "Au -4.365 0.831 -2.387"], "at_the_reference": ["Re 0.000 0.000 0.000", "Au 1.436 0.829 -2.344", "Au 0.000 -1.659 -2.344", "Au -1.436 0.829 -2.344", "Au -1.436 -0.829 2.344", "Au 1.436 -0.829 2.344", "Au 0.000 1.659 2.344", "Au 1.438 2.491 0.000", "Au 2.877 0.000 0.000", "Au -1.438 -2.491 0.000", "Au 1.438 -2.491 0.000", "Au -2.877 0.000 0.000", "Au -1.438 2.491 0.000", "Au 2.949 1.703 2.399", "Au -2.949 -1.703 -2.399", "Au 0.000 -3.406 2.399", "Au 2.949 -1.703 -2.399", "Au -2.949 1.703 2.399", "Au 0.000 3.406 -2.399", "Au -4.364 -0.828 2.375", "Au 2.899 3.366 -2.375", "Au -2.899 -3.366 2.375", "Au 4.364 0.828 -2.375", "Au -1.465 -4.194 -2.375", "Au 2.899 -3.366 2.375", "Au 1.465 -4.194 -2.375", "Au 4.364 -0.828 2.375", "Au -4.364 0.828 -2.375", "Au -1.465 4.194 2.375", "Au -2.899 3.366 -2.375"]}, "notes_on_the_results": {"doubts": ["In PBEsol the largest moments at the main sites are 0, 0 and 0.33 μB, unlike r²SCAN's, so its energies are of another magnetic state."]}, "run_times": ["r²SCAN relaxation of the perfect crystal, in the DFT code (1 atoms): 12 s on 8 vCPUs (AMD EPYC).", "r²SCAN relaxation of a fault, with single points of it and of the perfect crystal, in the DFT code, in which at least one calculation stopped for want of memory (14 atoms): 429 s on 16 vCPUs (AMD EPYC).", "a search of a guest's sites and forms on the learned potential PET-MAD (168 atoms): 56 s on 16 vCPUs (Intel Xeon).", "r²SCAN runs of the wide cell without a guest, in the DFT code, 2 runs (168 atoms): 105 to 431 s each on 16 vCPUs (AMD EPYC, Intel Xeon 6975P-C).", "r²SCAN relaxation and single point of a guest at one site, in the DFT code, 2 runs (168 atoms): 4,344 to 6,367 s each on 16 vCPUs (AMD EPYC, AMD EPYC 9755).", "r²SCAN relaxation and single point of a guest at one site, in the DFT code, 2 runs (168 atoms): 121 to 124 s each on one H100.", "PBEsol search for the perfect crystal's volume, in the DFT code (1 atoms): 5 s on 8 vCPUs (AMD EPYC).", "PBEsol single points on r²SCAN's structures, in the DFT code, 2 runs (168 atoms): 1,250 to 1,871 s each on 16 vCPUs (AMD EPYC 9755, Intel Xeon 6975P-C).", "PBEsol single points on r²SCAN's structures, in the DFT code (168 atoms): 62 s on one H100.", "RPBE search for the perfect crystal's volume, in the DFT code (1 atoms): 5 s on 8 vCPUs (AMD EPYC).", "RPBE single points on r²SCAN's structures, in the DFT code, 3 runs (168 atoms): 929 to 1,290 s each on 16 vCPUs (AMD EPYC 9755, Intel Xeon 6975P-C)."]}